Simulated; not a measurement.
{"formula": "TaNb2Sn", "space_group": "P4_2/mmc", "property": "orbital make-up of the electronic states", "method": {"name": "r²SCAN, with Löwdin's projections of the states", "program": "our DFT code", "known_error": "In our tests on 61 crystals, our DFT code and VASP agreed within 0.05 eV on a centre and 1 point on a share nine times in ten, but another choice of orbitals often changes a share by 10 to 60% of itself, and typically moves a centre by 0.1 eV, or by 0.3 for an early metal's d and 0.7 for a metal's p."}, "notes": ["Our DFT code projects the states on free atoms' orbitals, made orthogonal by Löwdin's method, and our own script averages over energy, so counts and shares are approximate.", "A shell's centre is the mean energy of the middle 80% of its filled states, over all its element's atoms, and its marks are the means around their 10% and 90% points. Its count includes its share of the bonds, so a formally empty shell has one too.", "Energies are from the Fermi level, and states are counted down to −17 eV. A shell may have gaps between its marks, so its centre is a mean and needn't be a level. Weight in a distant band can pull a mark far out, and the centre too.", "Densities of states are of both spins, and are converged to about 5%, except beside narrow peaks and in dips. Those at the Fermi level are averaged over about 0.1 eV, so beside a steep edge they take in its tail.", "The rest of the states lies in shells that aren't named, such as most elements' outer s, or in no orbital, as between the atoms. Most metals' empty p shells aren't projected on, so their neighbours' counts and shares take in part of that weight.", "These states are calculated without spin–orbit coupling, which would split Sn 5p and Ta 5d."], "values": {"filled_shells": {"Ta 5d": {"electrons_per_atom": 4.0, "centre_eV": -1.84, "lower_mark_eV": -4.4, "upper_mark_eV": -0.3}, "Nb 4d": {"electrons_per_atom": 4.3, "centre_eV": -1.82, "lower_mark_eV": -4.3, "upper_mark_eV": -0.3}, "Sn 5s": {"electrons_per_atom": 1.2, "centre_eV": -8.42, "lower_mark_eV": -9.2, "upper_mark_eV": -5.5}, "Sn 5p": {"electrons_per_atom": 2.9, "centre_eV": -3.3, "lower_mark_eV": -5.0, "upper_mark_eV": -1.1}}, "states_at_the_fermi_level_per_eV_per_atom": 1.07, "mean_states_per_eV_per_atom_in_ranges_from_the_fermi_level": {"−1.5 to 0 eV": 1.01, "−0.3 to 0 eV": 1.27, "0 to 0.3 eV": 0.79, "0 to 1.5 eV": 0.48}, "shares_at_the_fermi_level_percent": {"Nb 4d": 58, "Ta 5d": 27, "Sn 5p": 6, "Sn 5s": 1, "the rest": 8}, "states_at_the_fermi_level_per_eV_per_atom_of_its_element": {"Ta 5d": 1.16, "Nb 4d": 1.25, "Sn 5s": 0.028, "Sn 5p": 0.26}}, "structure": {"cell": {"a": 5.257, "c": 5.386}, "sites": [["Ta", "2e", 0, 0, 0.25], ["Nb", "4k", 0.2416, 0.5, 0.5], ["Sn", "2c", 0, 0.5, 0]], "relaxed_in": "r²SCAN", "starting_structure": "a calculated one from the Open Quantum Materials Database"}, "ground_state": {"method": "r²SCAN", "program": "our DFT code", "energy_above_hull_meV_per_atom": 0, "magnetic_order": "none"}, "notes_on_the_results": {"notes": ["Within 1.5 eV of the Fermi level the density of states, per eV and atom and averaged over about 0.1 eV, is highest (1.40) at −0.45 eV. It stays above half of that from −0.88 to +0.18 eV. Within 1.5 eV of the Fermi level it is lowest (0.26) at +0.50 eV."]}, "run_times": {"this_property": ["Our DFT code, r²SCAN single point with density of states (8 atoms, 7×7×7 k-mesh, 2,028-point k-mesh for the density of states): 13 s on 16 vCPUs (AMD EPYC)."]}}